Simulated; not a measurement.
{"formula": "LaMg6Zn4", "space_group": "P-6m2", "property": "orbital make-up of the electronic states", "method": {"name": "r²SCAN, with Löwdin's projections of the states", "program": "our DFT code", "known_error": "In our tests on 61 crystals, our DFT code and VASP agreed within 0.05 eV on a centre and 1 point on a share nine times in ten, but another choice of orbitals often changes a share by 10 to 60% of itself, and typically moves a centre by 0.1 eV, or by 0.3 for an early metal's d and 0.7 for a metal's p."}, "notes": ["Our DFT code projects the states on free atoms' orbitals, made orthogonal by Löwdin's method, and our own script averages over energy, so counts and shares are approximate.", "A shell's centre is the mean energy of the middle 80% of its filled states, over all its element's atoms, and its marks are the means around their 10% and 90% points. Its count includes its share of the bonds, so a formally empty shell has one too.", "In our tests against measurement (in arXiv:1505.05245 and arXiv:2007.11150), r²SCAN put the d states of Zn and Cd 1.6 to 3.2 eV too high.", "Energies are from the Fermi level, and states are counted down to −12 eV, or −17 for La 5d and Zn 3d. A shell may have gaps between its marks, so its centre is a mean and needn't be a level. Weight in a distant band can pull a mark far out, and the centre too.", "Densities of states are of both spins, and are converged to about 5%, except beside narrow peaks and in dips. Those at the Fermi level are averaged over about 0.1 eV, so beside a steep edge they take in its tail.", "The d shell of La is wide enough to take in part of the neighbours' states, so its weight in the filled states and at the Fermi level can be too high.", "The f shell of La is empty in the free atom, so its count is mixed in from other states, and its weight in the filled states and at the Fermi level depends much on the projection."], "caution": "Some of these results are doubtful; see the notes after them.", "structure": {"cell": {"a": 7.628, "c": 4.474}, "sites": [["La", "1a", 0, 0, 0], ["Mg", "3j", 0.5321, 0.4679, 0], ["Mg", "3k", 0.2014, 0.7986, 0.5], ["Zn", "1c", "1/3", "2/3", 0], ["Zn", "3k", 0.788, 0.212, 0.5]], "relaxed_in": "r²SCAN", "starting_structure": "a calculated one from the Alexandria database"}, "values": {"filled_shells": {"La 5d": {"electrons_per_atom": 3.1, "centre_eV": -1.4, "lower_mark_eV": -4.0, "upper_mark_eV": -0.3}, "La 4f": {"electrons_per_atom": 0.1, "centre_eV": -1.03, "lower_mark_eV": -3.2, "upper_mark_eV": -0.1}, "Zn 3d": {"electrons_per_atom": 10.0, "centre_eV": -7.51, "lower_mark_eV": -7.7, "upper_mark_eV": -7.3}}, "states_at_the_fermi_level_per_eV_per_atom": 0.26, "mean_states_per_eV_per_atom_in_ranges_from_the_fermi_level": {"−1.5 to 0 eV": 0.45, "−0.3 to 0 eV": 0.3, "0 to 0.3 eV": 0.3, "0 to 1.5 eV": 0.4}, "shares_at_the_fermi_level_percent": {"La 5d": 27, "La 4f": 3, "the rest": 70}, "states_at_the_fermi_level_per_eV_per_atom_of_its_element": {"La 5d": 0.79, "La 4f": 0.09, "Zn 3d": 0.003}}, "ground_state": {"method": "r²SCAN", "program": "our DFT code", "energy_above_hull_meV_per_atom": 13, "magnetic_order": "none"}, "notes_on_the_results": {"notes": ["Within 1.5 eV of the Fermi level the density of states, per eV and atom and averaged over about 0.1 eV, is highest (1.03) at the upper end of that range. Within 1.5 eV of the Fermi level it is lowest (0.26) at the Fermi level.", "The rest of the states lies in shells that aren't named, such as most elements' outer s, or in no orbital, as between the atoms. At the Fermi level it is so large that the named shells are a poor description. Most metals' empty p shells aren't projected on, so their neighbours' counts and shares take in part of that weight."]}, "run_times": {"this_property": ["Our DFT code, r²SCAN single point with density of states (11 atoms, 288 k-points, 1,500-point k-mesh for the density of states): 23 s on 16 vCPUs (AMD EPYC)."]}}